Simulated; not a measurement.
{"material": "amorphous C₇₃Si₁₆N₁₁ at 3.245 g/cm³", "family": "covalent amorphous films", "design": {"base": "C", "second": "N", "second_percent": 11, "third": "Si", "third_percent": 16, "fourth": null, "fourth_percent": 0, "packing": 103}, "nominal_atomic_percent": {"C": 73.0, "N": 11.0, "Si": 16.0}, "method": "One cell of this glass, which learned potentials quenched from the melt and DFT then relaxed. One cell's values scatter about the glass's. Springs hindered gas molecules from forming while it was hot, and where there is Si they also hinder any O from bonding to C or H. The density is an input. So fast a quench leaves far more dangling bonds than a real film has, and the composition may really crystallise or unmix. VASP then calculated the cells in r²SCAN+rVV10 at one k-point, without spin. A cell counts as relaxed if no force is over 0.15 eV/Å. A learned potential proposes how the ions follow a strain or a field, and directions in which it slides are pinned. That can leave one cell's modulus a fifth too high. The moduli are Voigt's averages, an upper bound. Neighbours are counted within 0.4 Å of the sum of their covalent radii but not across four-membered rings, and their means are over the atoms other than hydrogen. The mean bond length averages each kind of bond's median, and leaves out bonds to hydrogen. The formation energy is from the elements' crystals and molecules, whose runs had their own cutoff and k-meshes, with no correction. The electrons' responses are plain r²SCAN's. The spectrum is of independent electrons on a finer mesh, with the empty bands raised by HSE06's shift. The index is at 633 nm, from ε∞ in a finite field, with that spectrum's dispersion. A defect's absorption can pull a cell's index below √ε∞.", "check_against_measurements": {"summary": "Against measurements on deposited films, at their measured densities, this method's mean error, and its root-mean-square error in a change, were: Young's modulus 15% high and 31% (9 cases, and 4 with no value); index 31% high and 76% (10 cases, and 7 with no value); dielectric constant κ 4% low and 23% (13 cases, and 1 with no value). Over amorphous materials of all sorts, they were 1% high and 2% for 50 bond lengths, and 1% high and 13% for 53 coordination numbers. The index did no better than predicting no change. No formation energy or thermal conductivity was compared.", "properties": {"Young's modulus": {"bar": "missed, with an error in a change of 31%, against a bar of 22% and 143% for predicting no change", "least_change_taken_as_resolved": "37%"}, "dielectric constant κ": {"bar": "missed, with an error in a change of 23%, against a bar of 15% and 40% for predicting no change", "least_change_taken_as_resolved": "27%"}, "mean bond length": {"bar": "missed, with an error in a change of 2.7% among films, against a bar of 2% and 22% for predicting no change", "least_change_taken_as_resolved": "4%"}, "mean coordination number": {"bar": "missed, with an error in a change of 13% (15% among films), against a bar of 10% and 69% for predicting no change", "least_change_taken_as_resolved": "17%"}}, "failed": {"refractive index": "an error in a change of 76%, against a bar of 3.5% and 18% for predicting no change"}}, "caution": "Some of these results are doubtful; see the notes after them.", "atoms_in_the_cell": {"C": 72, "N": 10, "Si": 16}, "density_g_per_cm3": 3.245, "youngs_modulus_gpa": 469.658, "mean_coordination": 3.653, "mean_bond_length_angstrom": 1.622, "formation_energy_ev_per_atom": 0.342, "pressure_gpa": 20.304, "bulk_modulus_gpa": 306.352, "shear_modulus_gpa": 188.695, "hse06_gap_between_levels_at_gamma_ev": 0.459, "failures": ["It gave no response to a field. Its gap in r²SCAN is under 0.25 eV, which is too narrow for a finite field."], "structure_from_the_learned_potential": {"cubic_cell_side_angstrom": 9.062, "positions_angstrom": {"C": [[9.019, 2.171, 6.378], [2.008, 1.193, 5.725], [3.862, 4.433, 3.769], [5.32, 7.651, 3.211], [8.192, 5.588, 4.016], [8.886, 0.826, 3.147], [6.735, 1.148, 6.369], [4.883, 2.596, 5.074], [8.276, 7.808, 5.067], [1.226, 0.067, 5.01], [1.95, 7.823, 4.91], [4.358, 5.975, 8.719], [1.652, 3.935, 7.192], [1.885, 5.573, 3.83], [6.995, 7.683, 5.588], [6.23, 4.269, 4.199], [4.107, 2.098, 6.144], [3.135, 2.286, 8.425], [7.568, 4.068, 6.258], [8.801, 4.414, 3.598], [1.908, 5.034, 5.192], [8.888, 8.984, 5.428], [6.352, 2.144, 5.185], [3.369, 3.329, 3.027], [6.709, 5.677, 4.208], [6.125, 3.676, 2.849], [6.308, 2.728, 0.267], [6.515, 6.292, 5.661], [5.252, 3.781, 0.628], [8.297, 3.229, 7.11], [3.354, 5.792, 3.294], [6.263, 8.745, 6.277], [2.518, 5.199, 0.893], [3.964, 7.139, 3.687], [4.597, 4.053, 7.361], [2.245, 7.193, 6.243], [3.976, 0.247, 4.735], [3.397, 5.859, 1.789], [6.508, 1.78, 1.412], [4.831, 4.608, 8.603], [6.662, 1.416, 3.875], [8.22, 0.921, 6.277], [5.242, 6.037, 6.388], [4.55, 6.51, 1.088], [4.18, 2.689, 7.4], [7.152, 3.433, 5.023], [5.044, 6.637, 7.592], [4.9, 0.232, 8.743], [5.702, 5.848, 1.887], [2.307, 5.861, 6.259], [4.845, 4.095, 4.866], [2.756, 5.853, 8.63], [3.3, 8.084, 4.383], [1.893, 3.1, 3.122], [7.339, 5.369, 6.632], [6.091, 6.445, 3.033], [1.201, 0.807, 3.661], [8.876, 6.751, 4.344], [8.072, 1.755, 3.634], [1.242, 1.606, 6.977], [1.172, 6.926, 3.896], [1.735, 2.655, 7.942], [3.44, 0.854, 5.997], [5.792, 4.452, 1.786], [6.063, 2.225, 2.7], [1.52, 2.107, 4.345], [2.259, 5.132, 7.475], [0.496, 2.849, 5.14], [4.743, 4.75, 6.182], [1.328, 3.942, 5.752], [8.381, 3.12, 4.22], [1.115, 4.451, 3.104]], "N": [[1.82, 8.301, 1.254], [8.871, 3.782, 0.791], [3.886, 0.753, 2.086], [8.764, 1.096, 0.089], [1.778, 2.3, 1.758], [7.551, 5.518, 8.021], [8.94, 6.375, 1.28], [0.37, 7.7, 7.973], [8.385, 8.777, 2.465], [7.104, 8.042, 0.084]], "Si": [[0.777, 4.971, 1.417], [2.092, 7.591, 8.138], [8.27, 6.838, 8.854], [5.87, 8.122, 7.913], [0.135, 0.284, 7.729], [5.785, 8.88, 4.433], [2.234, 0.58, 2.132], [7.719, 3.859, 8.649], [4.274, 1.755, 3.466], [0.604, 7.618, 2.185], [3.282, 0.423, 7.971], [0.687, 2.413, 0.43], [4.782, 8.485, 1.439], [5.736, 1.672, 7.964], [3.411, 3.172, 1.045], [7.578, 0.344, 1.072]]}}, "structure_relaxed_by_dft": {"cubic_cell_side_angstrom": 9.062, "positions_angstrom": {"C": [[9.021, 2.157, 6.381], [2.019, 1.21, 5.713], [3.882, 4.434, 3.739], [5.328, 7.607, 3.271], [8.208, 5.58, 4.013], [8.891, 0.809, 3.16], [6.744, 1.133, 6.335], [4.87, 2.594, 5.075], [8.289, 7.808, 5.04], [1.256, 0.084, 4.986], [1.958, 7.825, 4.914], [4.354, 5.983, 8.72], [1.644, 3.936, 7.202], [1.894, 5.578, 3.83], [7.054, 7.651, 5.65], [6.244, 4.272, 4.215], [4.107, 2.112, 6.162], [3.122, 2.289, 8.435], [7.568, 4.052, 6.27], [8.794, 4.403, 3.582], [1.921, 5.039, 5.201], [8.882, 9.01, 5.368], [6.344, 2.12, 5.182], [3.359, 3.333, 3.017], [6.738, 5.67, 4.226], [6.141, 3.674, 2.857], [6.246, 2.685, 0.303], [6.532, 6.268, 5.678], [5.223, 3.772, 0.641], [8.302, 3.234, 7.116], [3.353, 5.789, 3.297], [6.289, 8.709, 6.245], [2.531, 5.186, 0.896], [3.981, 7.126, 3.711], [4.612, 4.071, 7.355], [2.211, 7.211, 6.274], [3.984, 0.222, 4.782], [3.404, 5.893, 1.801], [6.476, 1.738, 1.431], [4.861, 4.627, 8.6], [6.672, 1.425, 3.872], [8.22, 0.911, 6.268], [5.226, 6.054, 6.354], [4.563, 6.525, 1.106], [4.157, 2.715, 7.402], [7.152, 3.424, 5.034], [4.993, 6.642, 7.562], [4.884, 0.236, 8.696], [5.706, 5.856, 1.899], [2.29, 5.876, 6.269], [4.862, 4.091, 4.844], [2.762, 5.845, 8.642], [3.316, 8.07, 4.405], [1.888, 3.116, 3.115], [7.328, 5.355, 6.65], [6.121, 6.437, 3.043], [1.221, 0.81, 3.637], [8.893, 6.743, 4.34], [8.069, 1.743, 3.644], [1.248, 1.615, 6.966], [1.192, 6.932, 3.882], [1.733, 2.648, 7.942], [3.438, 0.847, 6.017], [5.771, 4.444, 1.804], [6.026, 2.221, 2.735], [1.534, 2.119, 4.325], [2.238, 5.144, 7.489], [0.497, 2.847, 5.136], [4.726, 4.763, 6.151], [1.333, 3.94, 5.764], [8.385, 3.111, 4.228], [1.117, 4.45, 3.102]], "N": [[1.791, 8.324, 1.16], [8.854, 3.783, 0.797], [3.9, 0.73, 2.108], [8.744, 1.095, 0.081], [1.767, 2.301, 1.75], [7.531, 5.514, 8.027], [8.941, 6.377, 1.269], [0.347, 7.691, 7.95], [8.404, 8.769, 2.459], [7.084, 8.056, 0.073]], "Si": [[0.78, 4.971, 1.405], [2.07, 7.609, 8.214], [8.251, 6.845, 8.854], [5.839, 8.102, 7.909], [0.14, 0.288, 7.735], [5.768, 8.901, 4.417], [2.256, 0.572, 2.08], [7.676, 3.838, 8.679], [4.271, 1.784, 3.446], [0.631, 7.618, 2.166], [3.278, 0.417, 7.954], [0.663, 2.413, 0.42], [4.935, 8.604, 1.413], [5.731, 1.666, 7.95], [3.366, 3.197, 1.057], [7.551, 0.351, 1.097]]}}, "notes_on_the_results": {"known_limit": "A later test found that the cells of amorphous C₇₃Si₁₆N₁₁ at 3.245 g/cm³ (a packing of 103) have partly unmixed. On average, C is 93% of the atoms in a cell's richer half and 50% in the other, where a random mix would give about 80% and 66%. The means over the cells may therefore depend on their size, and needn't be a uniform film's. "}, "run_times": ["melt and quenches on learned NEPs in LAMMPS, and an anneal on PET-MAD-S 1.6, 6 runs (97 to 102 atoms): 3,452 to 7,066 s each on 4 vCPUs (AMD EPYC, Intel Xeon).", "r²SCAN+rVV10 relaxation in VASP, 5 runs (97 to 102 atoms): 340 to 660 s each on 16 vCPUs (AMD EPYC).", "r²SCAN response to a field in VASP (97 atoms): 588 s on 16 vCPUs (AMD EPYC).", "r²SCAN+rVV10 force constants in VASP (97 atoms): 443 s on 16 vCPUs (AMD EPYC).", "r²SCAN+rVV10 elastic constants in VASP, 5 runs (97 to 102 atoms): 349 to 713 s each on 16 vCPUs (AMD EPYC, Intel Xeon).", "HSE06 levels in VASP, 3 runs (97 to 102 atoms): 55 to 61 s each on 16 vCPUs (AMD EPYC).", "r²SCAN optical spectrum in VASP, 3 runs (97 to 102 atoms): 165 to 375 s each on 16 vCPUs (AMD EPYC, Intel Xeon).", "r²SCAN response to a field in VASP, with no result, 2 runs: 30 to 3,267 s each on 16 vCPUs (AMD EPYC)."]}